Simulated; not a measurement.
{"material": "an amorphous solid of 57.5% SiO₂, 18.3% CaO, 9.9% MgO, 11.0% Na₂O, 3.3% Li₂O by moles", "nominal_atomic_percent": {"Ca": 6.72, "Li": 2.4, "Mg": 3.66, "Na": 8.09, "O": 57.96, "Si": 21.17}, "how_its_cells_were_made": "The learned potential PET-MAD-S 1.6 cooled 6 melts of about 100 atoms (starting temperature 3900 to 4200 K) at 110 to 120 K/ps, with its pressure corrected to DFT's, to 45% of their starting temperature, and then to 300 K in a few ps. VASP, in r²SCAN+rVV10 without spin, then relaxed each glass's atoms and volume at 0 K. Springs kept the hot anions from pairing. So fast a quench leaves more disorder than a real glass has, and the composition may really crystallise or unmix.", "cell": "Number 5 of 6. One cell's values scatter about the glass's.", "atoms_in_the_cell": {"Ca": 7, "Li": 3, "Mg": 3, "Na": 7, "O": 57, "Si": 21}, "structure": {"method": "A learned potential's quench, last relaxed in r²SCAN+rVV10 by our DFT code.", "cubic_cell_side_angstrom": 10.79, "positions_angstrom": {"Ca": [[5.86, 1.87, 2.64], [7.96, 0.85, 6.0], [9.86, 4.33, 7.76], [3.05, 5.72, 3.07], [8.37, 4.11, 0.67], [2.7, 2.29, 2.9], [6.83, 8.36, 1.92]], "Li": [[4.7, 3.24, 0.06], [1.52, 9.56, 3.34], [3.94, 6.47, 0.13]], "Mg": [[6.95, 2.83, 8.35], [9.04, 2.48, 3.25], [1.02, 9.34, 6.95]], "Na": [[9.46, 9.37, 3.36], [0.37, 10.6, 0.88], [1.65, 4.22, 10.43], [4.19, 1.06, 6.48], [2.57, 6.55, 8.42], [0.58, 6.49, 5.72], [8.64, 9.36, 8.12]], "O": [[7.51, 9.45, 6.05], [8.55, 7.38, 3.17], [6.28, 1.03, 7.65], [0.04, 7.98, 10.33], [2.26, 1.82, 9.93], [9.57, 0.89, 10.54], [1.02, 0.68, 2.89], [9.04, 0.74, 7.94], [6.43, 5.24, 8.87], [3.19, 3.9, 5.35], [2.41, 2.44, 7.35], [6.2, 4.02, 0.89], [7.44, 7.32, 7.55], [4.14, 0.88, 4.05], [8.64, 3.05, 9.39], [6.69, 7.12, 4.97], [3.93, 9.14, 4.85], [4.87, 6.35, 1.77], [0.23, 6.04, 1.16], [6.92, 0.89, 10.28], [5.16, 3.09, 8.92], [0.88, 5.83, 3.68], [6.8, 7.45, 10.23], [2.4, 7.94, 6.62], [9.85, 4.04, 2.42], [4.15, 5.16, 7.47], [6.23, 9.51, 9.0], [8.92, 6.23, 9.3], [3.34, 9.48, 2.54], [10.47, 7.97, 7.75], [0.43, 8.69, 2.09], [4.89, 8.96, 0.51], [0.57, 5.7, 8.93], [0.17, 2.37, 8.71], [1.46, 0.04, 8.07], [3.79, 4.9, 10.07], [2.42, 7.65, 0.82], [5.91, 10.04, 3.09], [8.04, 1.86, 1.65], [8.36, 5.16, 5.02], [8.21, 9.97, 1.23], [0.7, 4.29, 6.34], [5.81, 4.41, 5.61], [4.41, 0.43, 9.41], [1.39, 2.06, 4.99], [2.6, 10.26, 0.2], [5.17, 8.13, 6.77], [7.35, 2.7, 4.3], [1.71, 4.09, 1.97], [4.59, 3.97, 2.92], [4.07, 1.62, 1.03], [7.95, 3.32, 6.76], [9.7, 1.14, 4.47], [4.29, 7.49, 9.3], [3.95, 6.39, 5.17], [6.96, 5.35, 2.93], [0.75, 10.13, 5.14]], "Si": [[3.4, 0.86, 10.59], [4.43, 10.13, 3.65], [9.51, 1.68, 9.11], [5.44, 8.37, 9.84], [0.4, 4.95, 2.43], [0.49, 0.77, 4.42], [7.35, 6.56, 8.97], [7.35, 3.9, 5.39], [6.72, 8.1, 6.27], [0.69, 7.59, 1.0], [4.83, 4.64, 8.89], [4.33, 4.95, 5.89], [1.82, 3.24, 6.03], [8.15, 0.63, 0.59], [3.31, 9.04, 1.0], [10.46, 7.01, 9.05], [3.82, 7.92, 5.9], [5.98, 0.33, 9.05], [5.61, 4.94, 2.09], [7.74, 6.31, 4.0], [1.58, 1.55, 8.45]]}}, "density": {"method": "The volume that VASP's r²SCAN+rVV10 gave after the learned potential's quench.", "known_error": "It was 4% from the measured density (root mean square) in 45 oxide glasses and dense films.", "g_per_cm3": 2.69}, "thermal_conductivity": {"method": "Calculated by the harmonic theory of Allen and Feldman, in r²SCAN+rVV10 without spin, by our plane-wave PAW DFT code. That relaxed the cell's atoms again at its volume, to 0.003 eV/Å, and found its force constants by perturbation theory, at 500 eV and Γ. They were interpolated to 4×4×4 wavevectors, with the long-ranged forces of the Born charges. A mode's diffusivity sums its couplings to the others by the heat flux, and we gave that sum's delta function a Gaussian's standard deviation of 1.3 meV, which is four spacings of the lower half of the modes. The modes have Bose–Einstein statistics, and the structure is frozen at every temperature. Anharmonicity, the long free paths of sound waves, any electrons' heat and a film's interfaces are left out.", "known_error": "It usually reads low, and it failed its check on films. For about 55 bulk oxide glasses at room temperature, it gave a median 0.8 of the measured value, and 0.65 to 1.1 for eight in ten. About a quarter of those were measured as diffusivities, which we multiplied by our own heat capacities. For 19 oxide and nitride films the median was 0.8 too, but that range was 0.5 to 1.6, and it predicted the changes between one laboratory's films no better than assuming none. In–Zn and In–Ga–Zn oxides read 0.45 to 0.75, and no oxide of Hf or Zr could be checked. Other temperatures are nearly unchecked, and the cold values can be much lower still, as Si₃N₄'s was at 100 K.", "at_300_k_w_per_m_k": 0.893, "along_x_y_and_z_at_300_k_w_per_m_k": [0.937, 0.887, 0.856], "by_temperature_w_per_m_k": {"100 K": 0.473, "150 K": 0.647, "200 K": 0.76, "250 K": 0.838, "300 K": 0.893, "400 K": 0.967, "500 K": 1.01, "600 K": 1.04}}, "dielectric_response": {"method": "Perturbation theory in r²SCAN+rVV10 by our DFT code, on a shifted 2×2×2 mesh, with the ions' part from the harmonic modes at Γ. One soft mode can dominate that part in a cell.", "known_error": "These weren't themselves checked against measurements. In 356 oxide cells both constants were a median 2% above those of a method in VASP, whose static constant erred by about 25% against measured oxides. That one was 1.6 to 1.8 times too high for five of nine films with much La or Zr, and only 0.4 to 0.6 of the four highest measured constants, those of Nb₂O₅, SrTa₂O₆, LaLuO₃ and a bismuth borate.", "electronic_dielectric_constant": 2.52, "static_dielectric_constant": 7.81, "mean_born_charges_e": {"Ca": 2.33, "Li": 0.98, "Mg": 1.98, "Na": 1.11, "O": -1.71, "Si": 3.07}}, "run_times": ["r²SCAN+rVV10 relaxation, perturbation theory with a field and Allen–Feldman sums in our DFT code (98 atoms): 568 s on 16 vCPUs (AMD EPYC)."]}